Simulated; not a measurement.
{"fragment": "Al(iPr-amd)(C2H5)", "formula": "AlC10H22N2", "abbreviations": {"iPr-amd": "N,N'-diisopropylacetamidinate, C8H17N2"}, "face": "CoAl(110)", "about": "Part of a network of reactions for the thermal atomic layer deposition of CoAl on itself. The slab was cut from the crystal at rev-vdW-DF2's lattice (a = 2.839 Å), and is 6.2 Å thick, with its lowest 50% of atoms held and Al and Co outermost. It's the face that NiAl and RhAl have lowest in rev-vdW-DF2, and its surface energy is 5% above that of CoAl's own lowest, (210), at the middle of the film's range of chemical potentials. In rev-vdW-DF2's tests of this slab with Cl, CO and an adatom, a finer k-mesh than the energies' moved an energy of adsorption by up to 0.02 eV (0.8%), a wider cell (where the site was the same) by 0.006 eV (0.3%), and more held layers by 0.04 eV (1.9%), where the percentages are of those energies' mean size. The clean slab has no moment in rev-vdW-DF2, but r²SCAN+rVV10 has a magnetic state that is 41 meV an atom lower, which isn't used.", "method": "Plane-wave PAW DFT. rev-vdW-DF2 made the structures and vibrations, from starts that learned potentials proposed, and r²SCAN+rVV10, optB88-vdW and RPBE are single points on those structures. optB88-vdW is close kin to rev-vdW-DF2, so their agreement shows little, and RPBE has no dispersion, so it binds large fragments too weakly. A star marks what is adsorbed. Each fragment is alone in its cell on a clean face, where a film that grows is crowded and rough. Energies are electronic, with no zero-point energy unless they say so. The slab is Al56Co56, with its lowest 56 atoms held, in a cell of 1.60 nm² by 25 Å, with a dipole correction. Its k-mesh is 2×2 shifted for structures and 2×2 shifted for energies, which are extrapolated from a Gaussian smearing of 0.2 eV. Each energy had a search for lower electronic states. rev-vdW-DF2's also tested for a magnet, and the other methods have spin only where it found one. Free molecules and solids were relaxed in rev-vdW-DF2 too, in cells and meshes of their own, and each method has one cutoff for them and the slab. Atoms count as bonded within 1.22 times the sum of their covalent radii plus 0.1 Å, and hollows of different stacking aren't told apart. Wavenumbers are with the slab held still, so by the reduced mass the stretch of a bond to one of its atoms is too low, by up to about half where that atom is much the lighter.", "search": "The learned potential PET-MAD relaxed 112 starts, which were made by docking it at random sites. It then tried 96 changes to the lowest. Another learned potential relaxed 144 more starts. DFT relaxed 4 of the proposed structures.", "known_errors": ["Against 9 binding energies of H, O and small molecules on Ru, Rh and Ir, derived from measurements, the mean absolute error was 0.33 eV (29% of the mean size) in rev-vdW-DF2, 0.49 (43%) in r²SCAN+rVV10, 0.33 (29%) in optB88-vdW and 0.29 (25%) in RPBE. In rev-vdW-DF2, all of them were too strong. RPBE's error is mostly that of NH₃ and two alkanes, which it binds too weakly or not at all. In rev-vdW-DF2, 7 differences between them of over 0.2 eV (0.61 on average) were 25% off, and 100% had the right sign. So rev-vdW-DF2 missed our pass mark (0.2 eV and 25%, with differences under 50% off and 85% right in sign). Trends between faces are barely tested. No measured case had a halogen, a precursor or a large ligand, or was on Mo or a compound.", "In all 26 whole reactions that were checked against tabulated enthalpies (of metal halides, carbonyls and RuO₄), all four methods put the way from the gaseous precursor to the film too far uphill, by a mean 1.6 to 1.9 eV a molecule (47% to 57% of the mean size). Their spread doesn't show this error, and how it's shared among the steps is unknown.", "A random 75 early fragments were searched again, about three times as hard and from another seed. In rev-vdW-DF2 that found a state over 0.1 eV lower (3% of a mean formation energy) in 6 of them, by at most 0.8 eV. The larger ones among them had had about 50 to 65 starts on PET-MAD, where later ones have 112."], "first_starts_that_became_something_else_on_PET-MAD": {"Al(iPr-amd)* + C2H5*": 3, "Al(CH3CH(CH3)NC)(CH3CH(CH3)N)(C2H5)* + CH2* + H*": 1, "Al(CH3CH(CH3)NC(CH2)NCH(CH3)CH3)(C2H5)* + H*": 1}, "formation_energy_eV": {"reaction": "Al(solid) + 10 CH4(g) + 2 NH3(g) → Al(iPr-amd)(C2H5)* + 12 H2(g)", "rev-vdW-DF2": 5.02, "r²SCAN+rVV10": 5.91, "optB88-vdW": 4.64, "RPBE": 8.92, "range": "4.28 eV, 70% of their mean size (1.27 eV without RPBE)", "signs": "agree"}, "in_rev-vdW-DF2": {"bonded": "Al to 1 Al and 1 Co; N to 1 Al", "bonds_to_the_slab_Å": {"Al1–Co(s)": [2.37], "Al1–Al(s)": [2.9], "N25–Al(s)": [2.23]}, "own_bonds_Å": {"Al1–C2": 2.0, "C2–C5": 1.53, "Al1–C13": 2.46, "C9–C13": 1.5, "Al1–N14": 2.0, "C13–N14": 1.31, "N14–C15": 1.47, "C15–C17": 1.53, "C15–C21": 1.52, "Al1–N25": 2.04, "C13–N25": 1.39, "N25–C26": 1.49, "C26–C28": 1.53, "C26–C32": 1.53}, "bader_charge_e": 0.4, "bader_charges_e": {"Al1": 2.13, "C2": -0.64, "C5": 0.02, "C9": 0.01, "C13": 0.94, "N14": -1.33, "C15": 0.35, "C17": 0.03, "C21": 0.01, "N25": -1.41, "C26": 0.33, "C28": 0.02, "C32": 0.0}, "work_function_eV": {"clean": 5.01, "with_it": 4.01}, "d_band_centre_of_the_bonded_atoms_when_clean_eV": -0.72, "largest_move_of_a_slab_atom_Å": 0.27, "wavenumbers_cm-1": "31 47 56 67 79 90 101 104 109 111 118 142 169 176 196 212 220 226 237 247 257 269 284 292 315 359 379 400 428 444 487 560 562 592 616 663 770 822 859 891 895 900 913 921 928 934 978 985 1008 1047 1099 1107 1115 1136 1147 1156 1167 1213 1259 1286 1302 1315 1334 1340 1343 1358 1360 1364 1367 1386 1392 1401 1405 1419 1422 1427 1433 1443 1444 1445 1447 1453 1532 2792 2840 2854 2875 2877 2890 2925 2937 2939 2941 2948 2961 2965 2970 2998 3001 3013 3015 3019 3030 3036 3037", "poses_and_their_eV_above_it_on_the_structures_mesh": [["Al to 1 Al and 1 Co; N to 1 Al", 0.0], ["Al to 1 Al and 1 Co; N to 1 Al", 0.03], ["Al to 2 Al and 2 Co; N to 1 Co", 0.05], ["Al to 2 Al and 2 Co; C to 1 Co; N to 1 Co; N to 1 Al", 0.14]], "structure_Å": "Al1 0.00 0.00 2.16; C2 1.17 -0.93 3.49; H3 0.82 -0.60 4.49; H4 2.20 -0.54 3.38; C5 1.21 -2.46 3.45; H6 1.84 -2.89 4.25; H7 1.62 -2.84 2.49; H8 0.20 -2.91 3.55; C9 -2.44 2.81 3.49; H10 -2.41 3.63 2.75; H11 -2.17 3.23 4.47; H12 -3.46 2.42 3.54; C13 -1.48 1.75 3.07; N14 -1.71 0.46 3.08; C15 -2.94 -0.17 3.59; H16 -3.81 0.29 3.10; C17 -3.04 0.01 5.11; H18 -2.17 -0.44 5.61; H19 -3.94 -0.50 5.49; H20 -3.10 1.07 5.40; C21 -2.90 -1.66 3.25; H22 -2.79 -1.82 2.16; H23 -3.83 -2.15 3.56; H24 -2.06 -2.15 3.75; N25 -0.24 2.00 2.49; C26 0.70 2.98 3.11; H27 1.61 2.90 2.49; C28 1.07 2.56 4.54; H29 1.81 3.28 4.95; H30 1.52 1.56 4.56; H31 0.20 2.57 5.20; C32 0.24 4.44 3.07; H33 -0.18 4.70 2.07; H34 -0.52 4.67 3.83; H35 1.10 5.10 3.24; Al(s) -0.28 2.18 0.27; Co(s) -0.22 -0.27 -0.18"}, "run_times": ["a search for a fragment's poses with the learned potential PET-MAD (147 atoms): 2,172 s on 16 vCPUs (Intel Xeon).", "relaxations with a learned potential, and not DFT (147 atoms): 19 s on one shared H100.", "rev-vdW-DF2 relaxation of a slab, 5 runs (112 to 147 atoms): 90 to 341 s each on 16 vCPUs (AMD EPYC).", "rev-vdW-DF2 single point on a slab, with a search for lower electronic states, 3 runs (112 to 147 atoms): 39 to 4,206 s each on 16 vCPUs (AMD EPYC, Intel Xeon).", "r²SCAN+rVV10 single point on a slab, with a search for lower electronic states, 2 runs (112 to 147 atoms): 217 to 229 s each on 16 vCPUs (AMD EPYC).", "optB88-vdW single point on a slab, with a search for lower electronic states, 2 runs (112 to 147 atoms): 59 to 78 s each on 16 vCPUs (AMD EPYC).", "RPBE single point on a slab, with a search for lower electronic states, 2 runs (112 to 147 atoms): 37 to 53 s each on 16 vCPUs (AMD EPYC, Intel Xeon).", "rev-vdW-DF2 force constants of an adsorbate by finite differences in the DFT code, 6 runs (147 atoms): 902 to 2,472 s each on 16 vCPUs (AMD EPYC, Intel Xeon)."]}